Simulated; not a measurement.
{"formula": "Ca2Zn2GeSi", "space_group": "P-6m2", "property": "electric field gradients and quadrupole couplings", "method": {"name": "r²SCAN", "program": "dft", "known_error": "In our tests on 74 crystals, 83 quadrupole couplings of various elements lay typically 10% from the measured ones, and within 25% four times in five, though small ones can be far off."}, "notes": ["The gradients are for atoms at rest. Vzz is the tensor's principal value of largest size. A coupling is the size of eQVzz/h, for the isotope's tabulated quadrupole moment Q (Stone, IAEA, INDC(NDS)-0833, 2021). A site's number counts its element's sites in the structure's order."], "caution": "Some of these results are doubtful; see the notes after them.", "values": {"sites": {"Ca": {"Vzz_1e21_V_per_m2": -0.09, "asymmetry": 0.0, "isotope": "43Ca", "quadrupole_coupling_size_MHz": 0.084, "highest_NQR_line_MHz": 0.018}, "Zn1": {"Vzz_1e21_V_per_m2": 11.7, "asymmetry": 0.0, "Vzz_axis": "along c", "isotope": "67Zn", "quadrupole_coupling_size_MHz": 34.6, "highest_NQR_line_MHz": 10.4}, "Zn2": {"Vzz_1e21_V_per_m2": 11.5, "asymmetry": 0.0, "Vzz_axis": "along c", "isotope": "67Zn", "quadrupole_coupling_size_MHz": 33.8, "highest_NQR_line_MHz": 10.1}, "Ge": {"Vzz_1e21_V_per_m2": null}, "Si": {"Vzz_1e21_V_per_m2": -0.35, "asymmetry": 0.0}}}, "structure": {"cell": {"a": 4.226, "c": 8.272}, "sites": [["Ca", "2g", 0, 0, 0.249], ["Zn", "1c", "1/3", "2/3", 0], ["Zn", "1f", "2/3", "1/3", 0.5], ["Ge", "1d", "1/3", "2/3", 0.5], ["Si", "1e", "2/3", "1/3", 0]], "relaxed_in": "r²SCAN", "starting_structure": "a calculated one from the Open Quantum Materials Database"}, "ground_state": {"method": "r²SCAN", "program": "dft", "energy_above_hull_meV_per_atom": 1, "magnetic_order": "none"}, "notes_on_the_results": {"notes": ["In 10²¹ V/m², Vzz comes out as −0.15 (asymmetry 0.00) at Ge. That isn't given as a value, since it changes much with the k-points.", "At Ca and Si, a coarser mesh of k-points may change the gradient by up to a quarter, or by 0.04 × 10²¹ V/m² where it is small."]}, "run_times": {"this_property": ["r²SCAN single point with electric field gradients, 2 runs (6 atoms): 22 s (1,800 k-points) and 34 s (3,610 k-points) on 4 vCPUs (AMD EPYC)."]}}